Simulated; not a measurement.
{"material": "Os2Al3", "structure_type": "Os2Al3 type", "space_group": "I4/mmm (139)", "method": "Plane-wave PAW DFT, on a perfect, fully ordered crystal. r²SCAN, PBEsol and RPBE each relaxed it at 0 K within its space group, and searched its primitive cell for a lower electronic or magnetic state. Each keeps its own lattice. The main method is r²SCAN, whose lattice and moments any further method takes, with no such search. Spin–orbit coupling is left out unless it's named. The linearised Boltzmann equation was solved with harmonic phonons and their couplings from density-functional perturbation theory. It leaves out thermal expansion, anharmonicity, defects, and scattering by other electrons or by spins. A mean resistivity is that of the mean conductivity. A mean free path is the Fermi surface's ρλ over the resistivity, unless it's weighted by the current.", "lab_check": "This method missed its lab check. At room temperature the main method differed from the measured phonon-limited resistivities of 10 compounds by a factor of 1.6 on average (7 too low). Studies of one compound can differ by 70%. It differed from 16 less certain values, most of which include defects' resistance, by a factor of 1.9 on average (15 too low).", "conventional_cell_by_method": {"r²SCAN": {"a_A": 3.1058, "c_A": 14.1723}, "PBEsol": {"a_A": 3.101, "c_A": 14.1615}, "RPBE": {"a_A": 3.1445, "c_A": 14.334}}, "primitive_cell_in_r²SCAN": {"vectors_A": [[-1.5529, 1.5529, 7.0862], [1.5529, -1.5529, 7.0862], [1.5529, 1.5529, -7.0862]], "fractional_sites": [["Al", 0.0, 0.0, 0.0], ["Al", 0.1958, 0.1958, 0.0], ["Al", 0.8042, 0.8042, 0.0], ["Os", 0.3932, 0.3932, 0.0], ["Os", 0.6068, 0.6068, 0.0]]}, "by_method": {"r²SCAN": {"resistivity_uohm_cm": {"295 K": {"along a": 9.92, "along c": 40.5, "mean": 13.3}, "373 K": {"along a": 13.0, "along c": 53.3, "mean": 17.3}, "673 K": {"along a": 24.5, "along c": 102.0, "mean": 32.8}}, "at_295_K": {"mean_free_path_nm": {"along a": 12.3, "along c": 9.96}, "current_weighted_mean_free_path_nm": {"along a": 14.3, "along c": 9.86}}, "on_the_0_K_Fermi_surface": {"electron_phonon_coupling": 0.229, "transport_coupling": {"along a": 0.229, "along c": 0.243}, "log_mean_phonon_meV": 19.6, "squared_plasma_energy_eV2": {"along a": 25.8, "along c": 6.5}}}, "PBEsol": {"resistivity_uohm_cm": {"295 K": {"along a": 10.3, "along c": 41.7, "mean": 13.7}, "373 K": {"along a": 13.4, "along c": 55.2, "mean": 17.9}, "673 K": {"along a": 26.0, "along c": 109.0, "mean": 34.8}}, "at_295_K": {"mean_free_path_nm": {"along a": 11.3, "along c": 9.12}, "current_weighted_mean_free_path_nm": {"along a": 13.1, "along c": 9.18}}, "on_the_0_K_Fermi_surface": {"electron_phonon_coupling": 0.235, "transport_coupling": {"along a": 0.245, "along c": 0.245}, "log_mean_phonon_meV": 19.0, "squared_plasma_energy_eV2": {"along a": 25.9, "along c": 6.41}}}, "RPBE": {"resistivity_uohm_cm": {"295 K": {"along a": 11.4, "along c": 49.3, "mean": 15.3}, "373 K": {"along a": 14.9, "along c": 64.9, "mean": 20.0}, "673 K": {"along a": 28.5, "along c": 127.0, "mean": 38.5}}, "at_295_K": {"mean_free_path_nm": {"along a": 10.6, "along c": 8.32}, "current_weighted_mean_free_path_nm": {"along a": 12.5, "along c": 8.32}}, "on_the_0_K_Fermi_surface": {"electron_phonon_coupling": 0.243, "transport_coupling": {"along a": 0.255, "along c": 0.258}, "log_mean_phonon_meV": 18.4, "squared_plasma_energy_eV2": {"along a": 23.8, "along c": 5.69}}}, "r²SCAN with spin–orbit coupling": {"resistivity_uohm_cm": {"295 K": {"along a": 15.1, "along c": 62.7, "mean": 20.3}, "373 K": {"along a": 20.0, "along c": 82.8, "mean": 26.7}, "673 K": {"along a": 38.9, "along c": 159.0, "mean": 52.1}}, "at_295_K": {"mean_free_path_nm": {"along a": 8.06, "along c": 7.76}, "current_weighted_mean_free_path_nm": {"along a": 8.8, "along c": 7.71}}, "on_the_0_K_Fermi_surface": {"electron_phonon_coupling": 0.27, "transport_coupling": {"along a": 0.281, "along c": 0.285}, "log_mean_phonon_meV": 19.8, "squared_plasma_energy_eV2": {"along a": 20.2, "along c": 4.95}}}}, "mean_resistivity_at_295_K": {"range_across_methods_as_percent_of_their_mean": 45.0, "over_copper's_in_the_same_functional": {"r²SCAN": 8.0, "PBEsol": 8.45, "RPBE": 8.22, "r²SCAN with spin–orbit coupling": 12.2}}, "convergence_in_r²SCAN_at_295_K": {"meshes": {"electrons": [25, 25, 25], "phonons": [5, 5, 5], "scattering": [20, 20, 20]}, "compared_with": "only a scattering mesh of half the divisions", "largest_change_of_the_resistivity_along_an_axis_percent": -0.1}, "run_times": ["r²SCAN relaxation of the crystal, with a search for lower electronic states, in the DFT code (5 atoms): 60 s on one H200.", "PBEsol relaxation of the crystal, with a search for lower electronic states, in the DFT code (5 atoms): 248 s on 32 vCPUs (AMD EPYC).", "RPBE relaxation of the crystal, with a search for lower electronic states, in the DFT code (5 atoms): 278 s on 32 vCPUs (AMD EPYC).", "r²SCAN phonons and phonon-limited resistivity, in the DFT code, 2 runs (5 atoms): 2,679 to 4,074 s each on 32 vCPUs (AMD EPYC, Intel Xeon).", "PBEsol phonons and phonon-limited resistivity, in the DFT code, 2 runs (5 atoms): 1,131 to 2,071 s each on 32 vCPUs (AMD EPYC).", "RPBE phonons and phonon-limited resistivity, in the DFT code, 2 runs (5 atoms): 1,731 to 2,039 s each on 32 vCPUs (AMD EPYC).", "phonons and phonon-limited resistivity in the DFT code, with no result as it passed its time limit, 2 runs: 18,004 s each on 32 vCPUs (AMD EPYC, Intel Xeon).", "r²SCAN with spin–orbit coupling phonons and phonon-limited resistivity, in the DFT code, 2 runs (5 atoms): 600 to 698 s each on one H200."]}